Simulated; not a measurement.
{"material": "V₄As₃ on InGaP₂(110)", "family": "metallic compounds on III–V and II–VI semiconductors", "design": {"semiconductor": "InGaP2", "face": "(110)", "contact": "V4As3"}, "name": "V₄As₃ on InGaP₂(110)", "semiconductor": "InGaP2", "semiconductor_face": "(110)", "contact": "V4As3", "contact_structure": "relaxed from COD 1527137", "contact_space_group": "C2/m", "spin": "none, so any magnetic order is left out", "terminating_element": null, "segregated_element": null, "method": "Periodic cells of alternating semiconductor and contact, each with two interfaces and its own orientation of the contact, which takes the strain. The learned potential PET-MAD chose each cell's endings and arrangement. Our DFT code then relaxed all but the semiconductor's middle in r²SCAN (PAW, 480 eV). A barrier joins r²SCAN's Fermi level to the bulk's HSE06 band edges through the electrostatic potential in that middle, with spin–orbit coupling in the valence edge. It and the interface energy are means of the cell's two interfaces. The interface energy is against the bulk semiconductor and the strained contact, whose strain energy is the learned potential's, at the chemical potentials given, which are in the middle of any range that is left free, and against the pure element for any added atoms. That with no reservoir has each cell at the potentials that favour it least, of those that the two crystals allow with the difference between the two mixed elements held as given. A relaxation has settled once its forces are under 0.12 eV/Å and the next step promises under 0.03 eV, or once they are under 0.35 eV/Å and two steps have gained under 0.03 eV.", "check_against_measurements": {"summary": "This method failed its comparison with measurements on such contacts. Against 47 published barriers of cleanly laid contacts on III–V crystals, nearly all pure metals and two on an antimony-covered face, it was 0.30 eV off (root mean square), and 0.19 eV too low on average. The difference between two contacts on one crystal was 0.22 eV off, which is worse than the 0.17 eV of predicting none, though the difference between two semiconductors under one metal did beat that. These compounds, the ordered alloys and interface energies are unchecked. So these values are this method's, and aren't known to be a real contact's.", "properties": {}}, "notes": ["arsenic's chemical potential is against its layers as r²SCAN relaxed them, which lie much further apart than in grey arsenic", "every interface is clean and at 0 K; the search lets the outer 3 to 4 Å of each crystal mix, which for a reactive metal can take up most or all of the contact, as that may be only 11 Å thick", "the search is short and can miss the lowest arrangement, and the barriers have no image lowering or band bending", "the k-mesh is shifted to leave out the zone's centre, so states at a band's very edge aren't sampled; a negative barrier means that the Fermi level lies in the band, and its size is rough", "VASP supplied the band edges' small steps from the k-mesh to the true extrema, and the spin–orbit shift", "the two mixed elements' chemical potentials differ as the energies of formation of InP and GaP do, or as nearly as the contact allows", "InGaP₂ is an ordered crystal, which stands for the alloy with equal parts"], "electron_barrier_eV": 0.85, "hole_barrier_eV": 0.89, "hse06_band_gap_eV": 1.73, "interface_energy_J_per_m2": 1.0, "interface_energy_with_no_reservoir_J_per_m2": 1.09, "values_are": "means over the cells", "cells_without_a_result": 0, "barrier_standard_error_eV": 0.08, "barrier_standard_error_is": "from the 0.14 eV by which such a contact's cells usually scatter", "chemical_potentials_against_the_elements_eV": {"In": -0.35, "Ga": -0.64, "P": -0.35, "V": -0.47, "As": -0.63}, "cells": [{"contact_face": "(001)", "contact_strains_percent": [1.5, -2.6], "area_angstrom2": 114.3, "formula": "As50Ga30In35P65V65", "electron_barrier_eV": 0.82, "hole_barrier_eV": 0.92, "interface_energy_J_per_m2": 0.97, "rough_electron_barriers_at_the_semiconductors_upper_and_lower_faces_from_the_field_in_its_middle_eV": [0.7, 0.93], "k_mesh": [4, 2, 1], "largest_force_eV_per_angstrom": 0.103, "relaxation_settled": true, "thickest_mixed_layer_angstrom": 0.0, "contact_atoms": 115, "contact_atoms_over_3.6_angstrom_from_the_semiconductors": 86, "structure_from_the_learned_potential": {"lattice_angstrom": [[4.002, 5.714, 0.0], [-12.006, 11.427, 0.0], [-4.516, 5.738, 41.783]], "species": ["V", "V", "V", "V", "V", "V", "V", "V", "V", "V", "V", "V", "V", "V", "V", "As", "As", "As", "As", "As", "V", "V", "V", "V", "As", "V", "As", "As", "As", "As", "In", "P", "P", "In", "P", "P", "P", "In", "In", "In", "P", "P", "P", "P", "Ga", "P", "Ga", "Ga", "Ga", "Ga", "In", "In", "In", "In", "In", "P", "P", "P", "P", "P", "Ga", "P", "Ga", "P", "Ga", "P", "Ga", "P", "Ga", "P", "P", "In", "P", "In", "P", "In", "P", "In", "P", "In", "Ga", "P", "Ga", "P", "Ga", "P", "Ga", "P", "Ga", "P", "P", "In", "P", "In", "P", "In", "P", "In", "P", "In", "Ga", "P", "Ga", "P", "Ga", "P", "Ga", "P", "Ga", "P", "P", "In", "P", "In", "P", "In", "P", "In", "P", "In", "Ga", "P", "Ga", "P", "Ga", "P", "Ga", "P", "Ga", "P", "P", "P", "P", "P", "P", "In", "In", "In", "In", "In", "Ga", "Ga", "Ga", "Ga", "Ga", "P", "P", "P", "P", "P", "P", "In", "P", "In", "P", "In", "P", "In", "P", "In", "As", "As", "As", "As", "As", "V", "V", "V", "V", "V", "As", "As", "As", "As", "As", "V", "V", "V", "V", "V", "V", "V", "V", "V", "V", "V", "V", "V", "V", "V", "As", "As", "As", "As", "As", "V", "V", "V", "V", "V", "As", "As", "As", "As", "As", "V", "V", "V", "V", "V", "As", "As", "As", "As", "As", "V", "V", "V", "V", "V", "As", "As", "As", "As", "As", "V", "V", "V", "V", "V", "As", "As", "As", "As", "As", "V", "V", "V", "V", "V", "As", "As", "As", "As", "As"], "cartesian_positions_angstrom": [[-4.736, 9.415, -16.974], [-1.494, 8.245, -16.962], [1.626, 7.048, -16.903], [-7.972, 10.528, -16.88], [-11.204, 11.623, -16.875], [-3.872, 6.746, -16.493], [-0.744, 5.581, -16.458], [-7.112, 7.932, -16.428], [2.426, 4.44, -16.386], [-6.258, 14.739, -16.378], [0.061, 2.916, -16.043], [-3.201, 4.116, -16.054], [-8.657, 13.255, -15.963], [-5.39, 12.181, -15.946], [-2.199, 11.077, -15.874], [-3.092, 8.87, -15.136], [-6.252, 10.021, -15.078], [-9.578, 11.136, -14.993], [0.036, 7.673, -15.016], [3.171, 6.521, -14.978], [-5.303, 7.675, -14.689], [-2.19, 6.571, -14.638], [0.847, 5.353, -14.491], [-7.825, 15.727, -14.476], [-1.358, 4.136, -14.431], [-8.404, 8.957, -14.394], [1.893, 2.987, -14.344], [-6.753, 13.382, -14.276], [-3.562, 12.293, -14.212], [-4.33, 5.406, -14.136], [-2.135, 8.325, -12.264], [-8.039, 10.01, -12.1], [-3.985, 10.122, -12.068], [-5.987, 8.577, -11.938], [-7.88, 15.975, -11.992], [0.246, 4.814, -11.992], [-4.167, 4.306, -11.928], [-1.836, 3.314, -11.866], [-6.059, 14.276, -11.759], [-9.935, 14.573, -11.659], [2.091, 7.208, -10.066], [-2.047, 7.028, -10.031], [-6.05, 6.951, -10.006], [-9.941, 12.732, -9.987], [-8.03, 11.313, -10.066], [-6.017, 12.566, -9.975], [-7.976, 17.251, -10.015], [-3.989, 11.26, -10.022], [-4.046, 5.692, -9.972], [0.056, 5.92, -9.955], [-6.032, 14.239, -8.03], [-6.021, 8.537, -8.024], [-2.021, 8.56, -8.02], [-9.972, 14.313, -7.975], [-1.95, 2.928, -7.971], [-7.984, 15.876, -8.035], [-8.034, 10.079, -8.013], [0.059, 4.48, -8.022], [-4.011, 4.391, -7.98], [-4.023, 10.088, -7.961], [-8.004, 11.427, -6.003], [-6.003, 12.735, -6.003], [-4.002, 5.714, -6.003], [-2.001, 7.021, -6.003], [-4.002, 11.427, -6.003], [-6.003, 7.021, -6.003], [4.002, 5.714, -6.003], [-10.005, 12.735, -6.003], [0.0, 5.714, -6.003], [2.001, 7.021, -6.003], [-8.004, 10.119, -4.002], [-6.003, 14.284, -4.002], [-4.002, 4.406, -4.002], [-2.001, 8.57, -4.002], [-4.002, 10.119, -4.002], [-6.003, 8.57, -4.002], [-8.004, 15.833, -4.002], [2.001, 2.857, -4.002], [0.0, 4.406, -4.002], [-2.001, 2.857, -4.002], [-8.004, 11.427, -2.001], [-6.003, 12.735, -2.001], [-4.002, 5.714, -2.001], [-2.001, 7.021, -2.001], [-4.002, 11.427, -2.001], [-6.003, 7.021, -2.001], [4.002, 5.714, -2.001], [-10.005, 12.735, -2.001], [0.0, 5.714, -2.001], [2.001, 7.021, -2.001], [-8.004, 10.119, 0.0], [-6.003, 14.284, 0.0], [-4.002, 4.406, 0.0], [-2.001, 8.57, 0.0], [-4.002, 10.119, 0.0], [-6.003, 8.57, 0.0], [-8.004, 15.833, 0.0], [2.001, 2.857, 0.0], [0.0, 4.406, 0.0], [-2.001, 2.857, 0.0], [-8.004, 11.427, 2.001], [-6.003, 12.735, 2.001], [-4.002, 5.714, 2.001], [-2.001, 7.021, 2.001], [-4.002, 11.427, 2.001], [-6.003, 7.021, 2.001], [4.002, 5.714, 2.001], [-10.005, 12.735, 2.001], [0.0, 5.714, 2.001], [2.001, 7.021, 2.001], [-8.004, 10.119, 4.002], [-6.003, 14.284, 4.002], [-4.002, 4.406, 4.002], [-2.001, 8.57, 4.002], [-4.002, 10.119, 4.002], [-6.003, 8.57, 4.002], [-8.004, 15.833, 4.002], [2.001, 2.857, 4.002], [0.0, 4.406, 4.002], [-2.001, 2.857, 4.002], [-8.004, 11.427, 6.003], [-6.003, 12.735, 6.003], [-4.002, 5.714, 6.003], [-2.001, 7.021, 6.003], [-4.002, 11.427, 6.003], [-6.003, 7.021, 6.003], [4.002, 5.714, 6.003], [-10.005, 12.735, 6.003], [0.0, 5.714, 6.003], [2.001, 7.021, 6.003], [-7.995, 10.121, 7.908], [-7.988, 15.842, 7.957], [-0.062, 4.343, 7.965], [-3.992, 4.349, 8.012], [-3.979, 10.184, 8.064], [-5.993, 14.288, 7.982], [-10.019, 14.313, 8.011], [-5.954, 8.597, 7.997], [-2.012, 8.531, 8.057], [-2.026, 2.725, 8.107], [-7.992, 11.506, 9.789], [-7.908, 17.026, 10.007], [-0.038, 5.499, 10.022], [-3.993, 5.619, 10.023], [-3.962, 11.535, 10.081], [-5.911, 7.05, 10.013], [-6.046, 12.877, 10.125], [-1.989, 6.912, 10.066], [-10.024, 12.868, 10.131], [1.998, 6.738, 10.114], [-8.079, 10.035, 11.615], [-6.706, 15.216, 11.586], [0.054, 3.939, 11.858], [-5.834, 8.747, 11.897], [-10.071, 14.24, 11.906], [-2.005, 8.562, 12.015], [-3.975, 4.358, 12.037], [-2.124, 2.636, 12.036], [-3.85, 10.4, 12.169], [-6.961, 12.013, 12.695], [-1.648, 6.321, 14.056], [-4.935, 7.352, 14.146], [1.652, 5.212, 14.191], [-8.066, 8.45, 14.286], [-7.253, 15.404, 14.265], [-0.565, 4.033, 14.296], [-3.197, 11.812, 14.374], [-9.58, 14.248, 14.36], [-3.904, 5.111, 14.404], [-6.263, 13.136, 14.974], [1.144, 8.562, 14.901], [0.252, 1.72, 14.931], [-2.116, 9.649, 14.989], [-8.618, 11.98, 15.08], [-5.352, 10.786, 15.1], [-3.026, 7.469, 15.852], [0.201, 6.403, 15.842], [-6.179, 8.622, 15.944], [-9.408, 9.758, 15.957], [3.413, 5.296, 15.92], [-2.126, 4.96, 16.272], [1.024, 3.83, 16.301], [-5.354, 6.054, 16.335], [-8.044, 14.167, 16.396], [-4.281, 12.788, 16.432], [-0.469, 9.164, 16.811], [-1.323, 2.337, 16.807], [-10.222, 12.6, 16.88], [-3.663, 10.234, 16.898], [-6.934, 11.455, 16.926], [-7.784, 9.213, 17.782], [-7.034, 16.091, 17.765], [1.796, 5.86, 17.723], [-1.386, 6.974, 17.683], [-4.562, 8.078, 17.749], [-6.041, 13.852, 18.147], [-9.284, 15.098, 18.37], [-0.392, 4.829, 18.377], [-3.562, 5.937, 18.397], [-6.718, 7.024, 18.417], [-8.298, 12.827, 18.476], [0.528, 2.579, 18.452], [-2.588, 3.716, 18.432], [-1.748, 10.51, 18.47], [-4.975, 11.649, 18.489], [-9.096, 10.707, 19.288], [-0.247, 0.456, 19.247], [0.533, 7.351, 19.203], [-2.614, 8.431, 19.246], [-5.853, 9.574, 19.25], [-5.847, 14.397, 20.64], [-9.05, 15.64, 20.744], [-0.201, 5.39, 20.774], [-3.405, 6.482, 20.791], [-6.615, 7.616, 20.791], [-4.866, 12.076, 20.865], [-8.134, 13.28, 20.849], [0.685, 3.031, 20.844], [-2.466, 4.141, 20.85], [-1.684, 10.983, 20.864], [-7.169, 10.942, 20.935], [-10.372, 12.132, 20.929], [-1.571, 1.79, 20.943], [-0.742, 8.635, 20.968], [-3.951, 9.733, 20.963], [-8.025, 8.978, 22.394], [-7.089, 15.824, 22.279], [1.712, 5.551, 22.504], [-1.516, 6.669, 22.517], [-4.728, 7.78, 22.521], [-4.765, 12.571, 23.228], [-7.937, 13.772, 23.21], [0.828, 3.476, 23.244], [-2.376, 4.575, 23.273], [-5.593, 5.689, 23.272], [-7.005, 11.495, 23.314], [-10.162, 12.682, 23.307], [-1.364, 2.34, 23.341], [-0.581, 9.176, 23.372], [-3.821, 10.311, 23.351], [-9.246, 10.489, 23.918], [3.697, 5.882, 23.967], [0.449, 7.021, 24.013], [-2.786, 8.14, 23.994], [-6.057, 9.288, 23.927]]}, "structure_relaxed_in_r2scan": {"lattice_angstrom": [[4.002, 5.714, 0.0], [-12.006, 11.427, 0.0], [-4.522, 5.682, 41.799]], "species": ["V", "V", "V", "V", "V", "V", "V", "V", "V", "V", "V", "V", "V", "V", "V", "As", "As", "As", "As", "As", "V", "V", "V", "V", "As", "V", "As", "As", "As", "As", "In", "P", "P", "In", "P", "P", "P", "In", "In", "In", "P", "P", "P", "P", "Ga", "P", "Ga", "Ga", "Ga", "Ga", "In", "In", "In", "In", "In", "P", "P", "P", "P", "P", "Ga", "P", "Ga", "P", "Ga", "P", "Ga", "P", "Ga", "P", "P", "In", "P", "In", "P", "In", "P", "In", "P", "In", "Ga", "P", "Ga", "P", "Ga", "P", "Ga", "P", "Ga", "P", "P", "In", "P", "In", "P", "In", "P", "In", "P", "In", "Ga", "P", "Ga", "P", "Ga", "P", "Ga", "P", "Ga", "P", "P", "In", "P", "In", "P", "In", "P", "In", "P", "In", "Ga", "P", "Ga", "P", "Ga", "P", "Ga", "P", "Ga", "P", "P", "P", "P", "P", "P", "In", "In", "In", "In", "In", "Ga", "Ga", "Ga", "Ga", "Ga", "P", "P", "P", "P", "P", "P", "In", "P", "In", "P", "In", "P", "In", "P", "In", "As", "As", "As", "As", "As", "V", "V", "V", "V", "V", "As", "As", "As", "As", "As", "V", "V", "V", "V", "V", "V", "V", "V", "V", "V", "V", "V", "V", "V", "V", "As", "As", "As", "As", "As", "V", "V", "V", "V", "V", "As", "As", "As", "As", "As", "V", "V", "V", "V", "V", "As", "As", "As", "As", "As", "V", "V", "V", "V", "V", "As", "As", "As", "As", "As", "V", "V", "V", "V", "V", "As", "As", "As", "As", "As", "V", "V", "V", "V", "V", "As", "As", "As", "As", "As"], "cartesian_positions_angstrom": [[-4.734, 9.454, -16.99], [-1.475, 8.279, -16.966], [1.653, 7.135, -16.929], [-7.956, 10.554, -16.868], [-11.201, 11.688, -16.887], [-3.887, 6.814, -16.476], [-0.725, 5.643, -16.453], [-7.049, 7.971, -16.414], [2.456, 4.499, -16.356], [-6.236, 14.782, -16.364], [0.053, 2.964, -16.022], [-3.172, 4.136, -16.081], [-8.65, 13.279, -15.953], [-5.392, 12.184, -15.955], [-2.189, 11.094, -15.916], [-3.056, 8.921, -15.13], [-6.225, 10.034, -15.052], [-9.588, 11.168, -14.987], [0.055, 7.716, -15.01], [3.178, 6.574, -14.96], [-5.191, 7.741, -14.597], [-2.208, 6.639, -14.611], [0.876, 5.424, -14.504], [-7.819, 15.766, -14.482], [-1.357, 4.24, -14.423], [-8.407, 9.007, -14.379], [1.896, 3.013, -14.35], [-6.737, 13.395, -14.271], [-3.544, 12.343, -14.23], [-4.328, 5.411, -14.16], [-2.119, 8.321, -12.232], [-8.018, 10.075, -12.099], [-3.984, 10.098, -12.095], [-6.021, 8.59, -11.915], [-7.856, 16.002, -11.977], [0.247, 4.758, -11.941], [-4.16, 4.302, -11.951], [-1.843, 3.304, -11.837], [-6.039, 14.311, -11.768], [-9.891, 14.569, -11.675], [2.072, 7.187, -10.051], [-2.045, 7.001, -10.021], [-6.063, 6.919, -10.025], [-9.948, 12.736, -9.986], [-8.034, 11.332, -10.044], [-6.014, 12.582, -9.987], [-7.984, 17.247, -9.995], [-4.022, 11.239, -10.046], [-4.04, 5.671, -9.993], [0.055, 5.887, -9.925], [-6.028, 14.239, -8.035], [-6.028, 8.52, -8.043], [-2.034, 8.552, -8.03], [-9.974, 14.31, -7.984], [-1.965, 2.922, -7.974], [-7.982, 15.871, -8.026], [-8.027, 10.078, -8.01], [0.05, 4.464, -8.0], [-4.024, 4.386, -7.983], [-4.035, 10.083, -7.968], [-8.004, 11.427, -6.003], [-6.003, 12.735, -6.003], [-4.002, 5.714, -6.003], [-2.001, 7.021, -6.003], [-4.002, 11.427, -6.003], [-6.003, 7.021, -6.003], [4.002, 5.714, -6.003], [-10.005, 12.735, -6.003], [0.0, 5.714, -6.003], [2.001, 7.021, -6.003], [-8.004, 10.119, -4.002], [-6.003, 14.284, -4.002], [-4.002, 4.406, -4.002], [-2.001, 8.57, -4.002], [-4.002, 10.119, -4.002], [-6.003, 8.57, -4.002], [-8.004, 15.833, -4.002], [2.001, 2.857, -4.002], [0.0, 4.406, -4.002], [-2.001, 2.857, -4.002], [-8.004, 11.427, -2.001], [-6.003, 12.735, -2.001], [-4.002, 5.714, -2.001], [-2.001, 7.021, -2.001], [-4.002, 11.427, -2.001], [-6.003, 7.021, -2.001], [4.002, 5.714, -2.001], [-10.005, 12.735, -2.001], [0.0, 5.714, -2.001], [2.001, 7.021, -2.001], [-8.004, 10.119, 0.0], [-6.003, 14.284, 0.0], [-4.002, 4.406, 0.0], [-2.001, 8.57, 0.0], [-4.002, 10.119, 0.0], [-6.003, 8.57, 0.0], [-8.004, 15.833, 0.0], [2.001, 2.857, 0.0], [0.0, 4.406, 0.0], [-2.001, 2.857, 0.0], [-8.004, 11.427, 2.001], [-6.003, 12.735, 2.001], [-4.002, 5.714, 2.001], [-2.001, 7.021, 2.001], [-4.002, 11.427, 2.001], [-6.003, 7.021, 2.001], [4.002, 5.714, 2.001], [-10.005, 12.735, 2.001], [0.0, 5.714, 2.001], [2.001, 7.021, 2.001], [-8.004, 10.119, 4.002], [-6.003, 14.284, 4.002], [-4.002, 4.406, 4.002], [-2.001, 8.57, 4.002], [-4.002, 10.119, 4.002], [-6.003, 8.57, 4.002], [-8.004, 15.833, 4.002], [2.001, 2.857, 4.002], [0.0, 4.406, 4.002], [-2.001, 2.857, 4.002], [-8.004, 11.427, 6.003], [-6.003, 12.735, 6.003], [-4.002, 5.714, 6.003], [-2.001, 7.021, 6.003], [-4.002, 11.427, 6.003], [-6.003, 7.021, 6.003], [4.002, 5.714, 6.003], [-10.005, 12.735, 6.003], [0.0, 5.714, 6.003], [2.001, 7.021, 6.003], [-8.004, 10.121, 7.908], [-7.995, 15.848, 7.958], [-0.06, 4.343, 7.969], [-3.984, 4.339, 8.009], [-3.976, 10.176, 8.063], [-6.011, 14.298, 7.969], [-10.016, 14.313, 8.007], [-5.962, 8.596, 8.007], [-2.006, 8.516, 8.082], [-2.015, 2.712, 8.123], [-8.014, 11.503, 9.795], [-7.907, 17.008, 10.03], [-0.023, 5.485, 10.04], [-3.993, 5.611, 10.017], [-3.986, 11.535, 10.074], [-5.916, 7.034, 10.008], [-6.068, 12.89, 10.093], [-1.982, 6.903, 10.103], [-10.042, 12.869, 10.124], [2.009, 6.744, 10.131], [-8.098, 9.942, 11.562], [-6.726, 15.161, 11.603], [0.091, 3.936, 11.891], [-5.817, 8.723, 11.888], [-10.088, 14.16, 11.947], [-2.002, 8.597, 12.029], [-3.95, 4.351, 12.019], [-2.094, 2.628, 12.082], [-3.873, 10.404, 12.165], [-6.947, 11.876, 12.624], [-1.608, 6.329, 14.075], [-4.939, 7.391, 14.175], [1.664, 5.228, 14.188], [-8.077, 8.51, 14.302], [-7.215, 15.467, 14.283], [-0.581, 4.002, 14.314], [-3.236, 11.864, 14.377], [-9.533, 14.27, 14.357], [-3.87, 5.127, 14.411], [-6.27, 13.137, 14.77], [1.156, 8.577, 14.902], [0.26, 1.743, 14.906], [-2.112, 9.702, 14.988], [-8.612, 12.021, 15.038], [-5.367, 10.823, 15.075], [-3.021, 7.545, 15.826], [0.226, 6.441, 15.844], [-6.198, 8.701, 15.936], [-9.374, 9.85, 15.976], [3.442, 5.343, 15.934], [-2.127, 4.956, 16.259], [1.06, 3.824, 16.295], [-5.424, 6.083, 16.32], [-7.909, 14.142, 16.372], [-4.434, 12.852, 16.416], [-0.471, 9.182, 16.82], [-1.297, 2.356, 16.815], [-10.198, 12.63, 16.876], [-3.676, 10.275, 16.899], [-6.968, 11.451, 16.909], [-7.804, 9.206, 17.758], [-7.024, 16.094, 17.737], [1.792, 5.847, 17.689], [-1.397, 6.966, 17.64], [-4.588, 8.066, 17.697], [-6.02, 13.924, 18.369], [-9.238, 15.12, 18.42], [-0.381, 4.857, 18.428], [-3.56, 5.96, 18.418], [-6.762, 7.057, 18.449], [-8.274, 12.865, 18.466], [0.552, 2.614, 18.452], [-2.586, 3.735, 18.43], [-1.76, 10.544, 18.467], [-5.016, 11.678, 18.486], [-9.069, 10.728, 19.19], [-0.26, 0.482, 19.166], [0.535, 7.337, 19.153], [-2.642, 8.433, 19.165], [-5.849, 9.561, 19.181], [-5.824, 14.49, 20.77], [-9.021, 15.687, 20.795], [-0.191, 5.414, 20.82], [-3.385, 6.521, 20.819], [-6.595, 7.642, 20.821], [-4.879, 12.114, 20.864], [-8.105, 13.285, 20.853], [0.695, 3.027, 20.858], [-2.48, 4.149, 20.864], [-1.672, 10.983, 20.875], [-7.176, 10.903, 20.894], [-10.388, 12.079, 20.89], [-1.586, 1.768, 20.915], [-0.764, 8.603, 20.934], [-3.965, 9.728, 20.923], [-7.961, 8.967, 22.501], [-7.131, 15.86, 22.487], [1.72, 5.56, 22.576], [-1.503, 6.685, 22.594], [-4.719, 7.791, 22.57], [-4.75, 12.555, 23.245], [-7.941, 13.74, 23.234], [0.822, 3.46, 23.258], [-2.374, 4.574, 23.298], [-5.583, 5.678, 23.293], [-6.997, 11.486, 23.246], [-10.176, 12.654, 23.253], [-1.375, 2.338, 23.31], [-0.581, 9.158, 23.34], [-3.812, 10.304, 23.307], [-9.204, 10.506, 23.953], [3.682, 5.925, 24.026], [0.455, 7.033, 24.062], [-2.781, 8.165, 24.049], [-6.017, 9.325, 23.961]]}}, {"contact_face": "(100)", "contact_strains_percent": [2.7, -2.5], "area_angstrom2": 91.5, "formula": "As36Ga24In27P52V45", "electron_barrier_eV": 0.82, "hole_barrier_eV": 0.91, "interface_energy_J_per_m2": 1.06, "k_mesh": [4, 4, 1], "largest_force_eV_per_angstrom": 0.078, "relaxation_settled": true, "thickest_mixed_layer_angstrom": 0.0, "contact_atoms": 81, "contact_atoms_over_3.6_angstrom_from_the_semiconductors": 57, "structure_from_the_learned_potential": {"lattice_angstrom": [[8.004, 5.714, 0.0], [-8.004, 5.714, 0.0], [-3.318, -1.962, 39.538]], "species": ["V", "V", "V", "V", "V", "V", "V", "V", "V", "As", "As", "As", "As", "As", "V", "V", "As", "V", "As", "As", "As", "V", "V", "V", "P", "In", "P", "In", "In", "P", "P", "In", "P", "P", "P", "Ga", "Ga", "Ga", "Ga", "P", "In", "In", "In", "In", "P", "P", "P", "P", "Ga", "P", "Ga", "P", "Ga", "P", "Ga", "P", "P", "In", "P", "In", "P", "In", "P", "In", "Ga", "P", "Ga", "P", "Ga", "P", "Ga", "P", "P", "In", "P", "In", "P", "In", "P", "In", "Ga", "P", "Ga", "P", "Ga", "P", "Ga", "P", "P", "In", "P", "In", "P", "In", "P", "In", "Ga", "P", "Ga", "P", "Ga", "P", "Ga", "P", "P", "P", "P", "P", "In", "In", "In", "In", "Ga", "Ga", "Ga", "Ga", "P", "P", "P", "P", "In", "P", "P", "In", "P", "P", "In", "As", "As", "As", "V", "V", "V", "As", "As", "As", "As", "As", "As", "V", "V", "V", "V", "V", "V", "V", "V", "V", "V", "V", "V", "As", "As", "As", "As", "As", "As", "V", "V", "V", "As", "As", "As", "V", "V", "V", "V", "V", "V", "As", "As", "As", "V", "V", "V", "As", "As", "As", "As", "As", "As", "V", "V", "V"], "cartesian_positions_angstrom": [[6.644, 5.887, -16.727], [3.981, 7.783, -16.689], [1.324, 9.671, -16.692], [-1.339, 5.906, -16.595], [1.34, 4.017, -16.597], [-3.947, 7.792, -16.564], [4.207, 5.228, -15.811], [1.516, 7.139, -15.817], [-1.153, 9.008, -15.798], [-5.313, 5.888, -15.77], [-2.652, 3.994, -15.718], [0.011, 2.155, -15.72], [0.251, 5.336, -14.772], [2.943, 3.376, -14.747], [5.772, 7.483, -14.776], [0.475, 11.362, -14.759], [-2.406, 7.166, -14.607], [-4.833, 3.785, -14.537], [0.75, 8.894, -14.214], [6.111, 5.085, -14.217], [3.405, 7.024, -14.19], [-4.757, 6.722, -13.631], [-2.031, 4.88, -13.585], [0.77, 3.123, -13.503], [0.795, 0.816, -12.69], [2.695, 4.971, -12.369], [-4.088, 4.884, -12.294], [-1.893, 2.379, -12.187], [-2.76, 8.73, -12.122], [-0.408, 4.523, -11.925], [2.296, 2.139, -11.832], [1.563, 9.291, -11.604], [1.966, 7.111, -10.12], [-2.028, 7.148, -10.107], [6.054, 6.803, -10.046], [0.174, 11.248, -10.115], [3.949, 5.677, -10.018], [-0.065, 5.81, -9.967], [-3.919, 5.704, -9.959], [-5.934, 7.002, -9.823], [-1.972, 2.772, -8.075], [1.992, 8.554, -7.997], [-1.994, 8.575, -8.017], [1.995, 2.962, -7.926], [-3.964, 4.348, -8.014], [-0.041, 4.438, -8.014], [4.013, 4.439, -8.0], [0.013, 10.118, -7.981], [-4.002, 5.714, -6.003], [2.001, 7.021, -6.003], [8.004, 5.714, -6.003], [-2.001, 7.021, -6.003], [0.0, 5.714, -6.003], [6.003, 7.021, -6.003], [4.002, 5.714, -6.003], [-6.003, 7.021, -6.003], [-4.002, 4.406, -4.002], [2.001, 8.57, -4.002], [0.0, 10.119, -4.002], [-2.001, 8.57, -4.002], [0.0, 4.406, -4.002], [-2.001, 2.857, -4.002], [4.002, 4.406, -4.002], [2.001, 2.857, -4.002], [-4.002, 5.714, -2.001], [2.001, 7.021, -2.001], [8.004, 5.714, -2.001], [-2.001, 7.021, -2.001], [0.0, 5.714, -2.001], [6.003, 7.021, -2.001], [4.002, 5.714, -2.001], [-6.003, 7.021, -2.001], [-4.002, 4.406, 0.0], [2.001, 8.57, 0.0], [0.0, 10.119, 0.0], [-2.001, 8.57, 0.0], [0.0, 4.406, 0.0], [-2.001, 2.857, 0.0], [4.002, 4.406, 0.0], [2.001, 2.857, 0.0], [-4.002, 5.714, 2.001], [2.001, 7.021, 2.001], [8.004, 5.714, 2.001], [-2.001, 7.021, 2.001], [0.0, 5.714, 2.001], [6.003, 7.021, 2.001], [4.002, 5.714, 2.001], [-6.003, 7.021, 2.001], [-4.002, 4.406, 4.002], [2.001, 8.57, 4.002], [0.0, 10.119, 4.002], [-2.001, 8.57, 4.002], [0.0, 4.406, 4.002], [-2.001, 2.857, 4.002], [4.002, 4.406, 4.002], [2.001, 2.857, 4.002], [-4.002, 5.714, 6.003], [2.001, 7.021, 6.003], [8.004, 5.714, 6.003], [-2.001, 7.021, 6.003], [0.0, 5.714, 6.003], [6.003, 7.021, 6.003], [4.002, 5.714, 6.003], [-6.003, 7.021, 6.003], [4.006, 4.356, 7.908], [-0.012, 4.448, 7.998], [-4.043, 4.425, 8.023], [0.04, 10.12, 8.041], [1.968, 2.873, 8.0], [-1.955, 8.547, 7.985], [-2.016, 2.896, 8.012], [2.015, 8.486, 8.089], [4.085, 5.527, 9.948], [-3.91, 5.757, 10.015], [-0.023, 11.494, 10.032], [-0.01, 5.679, 10.054], [5.942, 6.994, 9.972], [-6.017, 7.072, 10.076], [-1.983, 7.113, 10.082], [2.087, 6.898, 10.171], [-2.649, 9.308, 11.361], [-0.042, 3.914, 11.731], [1.7, 2.611, 11.849], [2.083, 8.81, 11.905], [-0.17, 10.038, 11.942], [-3.859, 4.641, 12.07], [-2.268, 2.589, 12.142], [-3.378, 8.501, 13.758], [-0.774, 6.643, 13.764], [2.026, 4.843, 13.846], [-3.145, 6.038, 14.1], [-0.334, 4.259, 14.132], [2.229, 2.395, 14.159], [5.085, 6.457, 14.224], [-0.323, 10.165, 14.304], [2.355, 8.177, 14.42], [-5.412, 5.779, 14.988], [-0.034, 1.97, 15.009], [-2.658, 3.836, 15.052], [3.905, 4.605, 15.313], [-1.524, 8.342, 15.374], [1.064, 6.436, 15.417], [6.682, 5.85, 16.052], [1.313, 9.656, 16.09], [4.052, 7.724, 16.122], [-1.37, 5.801, 16.179], [-3.999, 7.69, 16.173], [1.359, 3.883, 16.187], [-3.798, 5.175, 16.851], [1.555, 1.357, 16.858], [-1.103, 3.256, 16.889], [2.73, 5.833, 17.136], [0.027, 7.752, 17.178], [-2.612, 9.661, 17.142], [0.272, 10.984, 17.939], [5.646, 7.151, 17.967], [2.946, 9.073, 17.941], [3.18, 3.644, 18.242], [0.499, 5.536, 18.262], [-2.196, 7.455, 18.256], [0.741, 3.015, 18.56], [-1.948, 4.93, 18.558], [-4.628, 6.83, 18.552], [3.477, 6.971, 19.173], [0.806, 8.906, 19.187], [6.158, 5.051, 19.198], [-6.777, 6.597, 19.854], [-1.409, 2.818, 19.856], [-4.108, 4.728, 19.839], [3.921, 4.756, 20.395], [1.253, 6.651, 20.395], [-1.41, 8.554, 20.416], [1.488, 4.118, 20.749], [-1.188, 6.031, 20.765], [-3.852, 7.936, 20.744], [4.418, 8.326, 21.08], [1.751, 10.21, 21.098], [7.096, 6.404, 21.114], [1.975, 1.961, 21.922], [-0.688, 3.882, 21.926], [-3.378, 5.782, 21.918], [3.11, 6.454, 22.018], [0.458, 8.323, 22.034], [5.757, 4.544, 22.033]]}, "structure_relaxed_in_r2scan": {"lattice_angstrom": [[8.004, 5.714, 0.0], [-8.004, 5.714, 0.0], [-3.313, -1.944, 39.547]], "species": ["V", "V", "V", "V", "V", "V", "V", "V", "V", "As", "As", "As", "As", "As", "V", "V", "As", "V", "As", "As", "As", "V", "V", "V", "P", "In", "P", "In", "In", "P", "P", "In", "P", "P", "P", "Ga", "Ga", "Ga", "Ga", "P", "In", "In", "In", "In", "P", "P", "P", "P", "Ga", "P", "Ga", "P", "Ga", "P", "Ga", "P", "P", "In", "P", "In", "P", "In", "P", "In", "Ga", "P", "Ga", "P", "Ga", "P", "Ga", "P", "P", "In", "P", "In", "P", "In", "P", "In", "Ga", "P", "Ga", "P", "Ga", "P", "Ga", "P", "P", "In", "P", "In", "P", "In", "P", "In", "Ga", "P", "Ga", "P", "Ga", "P", "Ga", "P", "P", "P", "P", "P", "In", "In", "In", "In", "Ga", "Ga", "Ga", "Ga", "P", "P", "P", "P", "In", "P", "P", "In", "P", "P", "In", "As", "As", "As", "V", "V", "V", "As", "As", "As", "As", "As", "As", "V", "V", "V", "V", "V", "V", "V", "V", "V", "V", "V", "V", "As", "As", "As", "As", "As", "As", "V", "V", "V", "As", "As", "As", "V", "V", "V", "V", "V", "V", "As", "As", "As", "V", "V", "V", "As", "As", "As", "As", "As", "As", "V", "V", "V"], "cartesian_positions_angstrom": [[6.663, 5.871, -16.742], [3.982, 7.786, -16.7], [1.319, 9.683, -16.7], [-1.343, 5.877, -16.624], [1.325, 3.988, -16.618], [-3.971, 7.785, -16.579], [4.214, 5.209, -15.831], [1.513, 7.143, -15.818], [-1.178, 9.008, -15.818], [-5.301, 5.868, -15.748], [-2.648, 3.982, -15.699], [0.013, 2.142, -15.699], [0.252, 5.341, -14.757], [2.949, 3.394, -14.735], [5.771, 7.45, -14.786], [0.476, 11.324, -14.757], [-2.415, 7.157, -14.64], [-4.812, 3.768, -14.521], [0.731, 8.872, -14.242], [6.101, 5.059, -14.228], [3.407, 7.006, -14.206], [-4.744, 6.704, -13.61], [-2.043, 4.907, -13.589], [0.781, 3.157, -13.492], [0.787, 0.898, -12.734], [2.636, 5.01, -12.358], [-4.085, 4.848, -12.27], [-1.903, 2.382, -12.2], [-2.723, 8.722, -12.169], [-0.406, 4.519, -11.904], [2.354, 2.172, -11.804], [1.548, 9.312, -11.64], [1.966, 7.139, -10.152], [-2.044, 7.149, -10.107], [6.072, 6.814, -10.056], [0.167, 11.224, -10.067], [3.959, 5.676, -10.038], [-0.066, 5.837, -9.968], [-3.925, 5.691, -9.955], [-5.941, 6.993, -9.825], [-1.965, 2.776, -8.08], [1.991, 8.547, -8.01], [-2.017, 8.57, -8.018], [1.996, 2.958, -7.934], [-3.969, 4.346, -8.001], [-0.035, 4.446, -8.014], [4.006, 4.444, -7.996], [0.002, 10.099, -7.95], [-4.002, 5.714, -6.003], [2.001, 7.021, -6.003], [8.004, 5.714, -6.003], [-2.001, 7.021, -6.003], [0.0, 5.714, -6.003], [6.003, 7.021, -6.003], [4.002, 5.714, -6.003], [-6.003, 7.021, -6.003], [-4.002, 4.406, -4.002], [2.001, 8.57, -4.002], [0.0, 10.119, -4.002], [-2.001, 8.57, -4.002], [0.0, 4.406, -4.002], [-2.001, 2.857, -4.002], [4.002, 4.406, -4.002], [2.001, 2.857, -4.002], [-4.002, 5.714, -2.001], [2.001, 7.021, -2.001], [8.004, 5.714, -2.001], [-2.001, 7.021, -2.001], [0.0, 5.714, -2.001], [6.003, 7.021, -2.001], [4.002, 5.714, -2.001], [-6.003, 7.021, -2.001], [-4.002, 4.406, 0.0], [2.001, 8.57, 0.0], [0.0, 10.119, 0.0], [-2.001, 8.57, 0.0], [0.0, 4.406, 0.0], [-2.001, 2.857, 0.0], [4.002, 4.406, 0.0], [2.001, 2.857, 0.0], [-4.002, 5.714, 2.001], [2.001, 7.021, 2.001], [8.004, 5.714, 2.001], [-2.001, 7.021, 2.001], [0.0, 5.714, 2.001], [6.003, 7.021, 2.001], [4.002, 5.714, 2.001], [-6.003, 7.021, 2.001], [-4.002, 4.406, 4.002], [2.001, 8.57, 4.002], [0.0, 10.119, 4.002], [-2.001, 8.57, 4.002], [0.0, 4.406, 4.002], [-2.001, 2.857, 4.002], [4.002, 4.406, 4.002], [2.001, 2.857, 4.002], [-4.002, 5.714, 6.003], [2.001, 7.021, 6.003], [8.004, 5.714, 6.003], [-2.001, 7.021, 6.003], [0.0, 5.714, 6.003], [6.003, 7.021, 6.003], [4.002, 5.714, 6.003], [-6.003, 7.021, 6.003], [4.014, 4.357, 7.91], [-0.016, 4.441, 7.991], [-4.041, 4.427, 8.025], [0.039, 10.115, 8.034], [1.976, 2.881, 7.994], [-1.953, 8.545, 7.99], [-2.023, 2.888, 8.02], [2.016, 8.484, 8.089], [4.101, 5.522, 9.961], [-3.928, 5.765, 10.011], [-0.017, 11.495, 10.022], [-0.008, 5.68, 10.04], [5.958, 7.006, 9.987], [-6.027, 7.084, 10.054], [-1.981, 7.101, 10.082], [2.09, 6.891, 10.16], [-2.606, 9.301, 11.367], [-0.022, 3.929, 11.728], [1.689, 2.598, 11.849], [2.084, 8.798, 11.879], [-0.15, 10.05, 11.93], [-3.861, 4.612, 12.051], [-2.236, 2.581, 12.181], [-3.373, 8.494, 13.78], [-0.808, 6.632, 13.764], [2.008, 4.811, 13.852], [-3.156, 6.02, 14.086], [-0.346, 4.242, 14.126], [2.235, 2.402, 14.146], [5.083, 6.443, 14.218], [-0.32, 10.161, 14.315], [2.355, 8.182, 14.391], [-5.433, 5.779, 14.98], [-0.051, 1.955, 14.984], [-2.658, 3.828, 15.056], [3.892, 4.598, 15.335], [-1.501, 8.348, 15.384], [1.06, 6.432, 15.401], [6.676, 5.844, 16.056], [1.324, 9.631, 16.078], [4.021, 7.698, 16.105], [-1.381, 5.792, 16.196], [-4.003, 7.681, 16.18], [1.349, 3.859, 16.205], [-3.808, 5.198, 16.858], [1.557, 1.377, 16.87], [-1.084, 3.266, 16.891], [2.711, 5.826, 17.129], [0.038, 7.736, 17.174], [-2.616, 9.653, 17.137], [0.281, 10.979, 17.924], [5.637, 7.162, 17.958], [2.95, 9.068, 17.931], [3.178, 3.646, 18.252], [0.488, 5.522, 18.289], [-2.191, 7.456, 18.278], [0.75, 3.015, 18.574], [-1.957, 4.943, 18.554], [-4.626, 6.846, 18.559], [3.464, 6.953, 19.169], [0.8, 8.9, 19.18], [6.162, 5.054, 19.182], [-6.793, 6.556, 19.847], [-1.409, 2.838, 19.844], [-4.128, 4.72, 19.835], [3.943, 4.774, 20.416], [1.266, 6.675, 20.426], [-1.394, 8.588, 20.44], [1.507, 4.155, 20.762], [-1.177, 6.062, 20.749], [-3.829, 7.967, 20.763], [4.417, 8.324, 21.068], [1.74, 10.199, 21.099], [7.085, 6.421, 21.093], [1.97, 1.977, 21.91], [-0.688, 3.904, 21.929], [-3.37, 5.8, 21.92], [3.14, 6.47, 22.057], [0.462, 8.335, 22.072], [5.783, 4.579, 22.061]]}}, {"contact_face": "(001)", "contact_strains_percent": [3.1, -4.2], "area_angstrom2": 91.5, "formula": "As40Ga24In27P52V52", "electron_barrier_eV": 0.9, "hole_barrier_eV": 0.83, "interface_energy_J_per_m2": 0.96, "k_mesh": [4, 2, 1], "largest_force_eV_per_angstrom": 0.052, "relaxation_settled": true, "thickest_mixed_layer_angstrom": 0.0, "contact_atoms": 92, "contact_atoms_over_3.6_angstrom_from_the_semiconductors": 69, "structure_from_the_learned_potential": {"lattice_angstrom": [[4.002, 5.714, 0.0], [-12.006, 5.714, 0.0], [0.316, 0.607, 41.515]], "species": ["V", "V", "V", "V", "V", "V", "V", "V", "V", "V", "V", "V", "As", "As", "As", "As", "V", "V", "V", "V", "As", "As", "As", "As", "In", "P", "P", "P", "P", "In", "In", "In", "P", "P", "P", "P", "Ga", "Ga", "Ga", "Ga", "In", "In", "In", "In", "P", "P", "P", "P", "Ga", "P", "Ga", "P", "Ga", "P", "Ga", "P", "P", "In", "P", "In", "P", "In", "P", "In", "Ga", "P", "Ga", "P", "Ga", "P", "Ga", "P", "P", "In", "P", "In", "P", "In", "P", "In", "Ga", "P", "Ga", "P", "Ga", "P", "Ga", "P", "P", "In", "P", "In", "P", "In", "P", "In", "Ga", "P", "Ga", "P", "Ga", "P", "Ga", "P", "P", "P", "P", "P", "In", "In", "In", "In", "Ga", "Ga", "Ga", "Ga", "P", "P", "P", "P", "In", "P", "P", "In", "P", "In", "P", "As", "As", "As", "As", "V", "V", "V", "V", "As", "As", "As", "As", "V", "V", "V", "V", "V", "V", "V", "V", "V", "V", "V", "V", "As", "As", "As", "As", "V", "V", "V", "V", "As", "As", "As", "As", "V", "V", "V", "V", "As", "As", "As", "As", "V", "V", "V", "V", "As", "As", "As", "As", "V", "V", "V", "V", "As", "As", "As", "As", "V", "V", "V", "V", "As", "As", "As", "As"], "cartesian_positions_angstrom": [[-5.291, 8.369, -17.0], [-8.366, 9.807, -16.951], [-2.351, 6.903, -16.952], [0.622, 5.48, -16.903], [-7.753, 7.0, -16.473], [-4.744, 5.528, -16.468], [1.291, 2.703, -16.411], [-1.751, 4.104, -16.4], [-7.182, 4.177, -16.077], [-4.109, 2.7, -16.034], [-1.037, 1.322, -15.944], [-10.011, 5.665, -15.862], [-6.772, 9.103, -15.145], [2.18, 4.803, -15.038], [-3.845, 7.626, -15.049], [-0.904, 6.201, -15.01], [-6.088, 6.67, -14.663], [-8.961, 8.075, -14.613], [-3.19, 5.212, -14.505], [-0.058, 3.874, -14.426], [-5.408, 4.102, -14.433], [-2.336, 2.698, -14.328], [0.769, 1.394, -14.232], [-8.228, 5.607, -14.126], [-6.114, 8.346, -12.243], [-7.993, 10.078, -12.106], [0.072, 4.456, -12.025], [-3.765, 4.75, -11.988], [-8.18, 4.366, -11.95], [-10.008, 8.591, -11.829], [-5.883, 3.315, -11.852], [-1.964, 3.048, -11.659], [-1.927, 7.182, -10.081], [-6.033, 7.016, -10.034], [-10.072, 6.913, -9.984], [-1.942, 1.23, -9.972], [0.008, 5.78, -10.046], [-8.011, 11.222, -10.044], [-8.04, 5.692, -9.968], [-3.944, 5.883, -9.962], [-6.021, 8.556, -8.022], [-10.042, 8.541, -8.019], [-1.982, 2.856, -7.992], [-1.952, 8.625, -7.981], [-0.004, 4.438, -8.038], [-3.946, 4.465, -8.018], [-8.011, 4.386, -7.98], [-8.033, 10.076, -7.965], [-8.004, 5.714, -6.003], [-6.003, 7.021, -6.003], [-4.002, 5.714, -6.003], [-2.001, 7.021, -6.003], [4.002, 5.714, -6.003], [-10.005, 7.021, -6.003], [0.0, 5.714, -6.003], [-2.001, 1.308, -6.003], [-8.004, 4.406, -4.002], [-6.003, 8.57, -4.002], [-4.002, 4.406, -4.002], [-6.003, 2.857, -4.002], [-8.004, 10.119, -4.002], [2.001, 2.857, -4.002], [0.0, 4.406, -4.002], [-2.001, 2.857, -4.002], [-8.004, 5.714, -2.001], [-6.003, 7.021, -2.001], [-4.002, 5.714, -2.001], [-2.001, 7.021, -2.001], [4.002, 5.714, -2.001], [-10.005, 7.021, -2.001], [0.0, 5.714, -2.001], [-2.001, 1.308, -2.001], [-8.004, 4.406, 0.0], [-6.003, 8.57, 0.0], [-4.002, 4.406, 0.0], [-6.003, 2.857, 0.0], [-8.004, 10.119, 0.0], [2.001, 2.857, 0.0], [0.0, 4.406, 0.0], [-2.001, 2.857, 0.0], [-8.004, 5.714, 2.001], [-6.003, 7.021, 2.001], [-4.002, 5.714, 2.001], [-2.001, 7.021, 2.001], [4.002, 5.714, 2.001], [-10.005, 7.021, 2.001], [0.0, 5.714, 2.001], [-2.001, 1.308, 2.001], [-8.004, 4.406, 4.002], [-6.003, 8.57, 4.002], [-4.002, 4.406, 4.002], [-6.003, 2.857, 4.002], [-8.004, 10.119, 4.002], [2.001, 2.857, 4.002], [0.0, 4.406, 4.002], [-2.001, 2.857, 4.002], [-8.004, 5.714, 6.003], [-6.003, 7.021, 6.003], [-4.002, 5.714, 6.003], [-2.001, 7.021, 6.003], [4.002, 5.714, 6.003], [-10.005, 7.021, 6.003], [0.0, 5.714, 6.003], [-2.001, 1.308, 6.003], [-7.966, 4.391, 7.932], [-8.077, 10.044, 7.938], [-0.004, 4.395, 8.022], [-3.966, 4.51, 8.051], [-6.002, 8.611, 7.983], [-1.929, 8.6, 7.974], [-2.016, 2.852, 8.034], [-10.048, 8.442, 8.105], [-7.849, 5.482, 10.036], [-8.058, 11.221, 9.977], [-0.057, 5.751, 10.002], [-3.867, 5.945, 10.03], [-6.022, 7.124, 10.044], [-2.001, 1.223, 10.038], [-9.987, 6.668, 10.061], [-1.922, 7.295, 10.14], [-6.305, 3.839, 11.571], [-8.027, 9.585, 11.737], [-6.183, 8.423, 11.8], [-2.182, 2.947, 11.902], [-0.056, 4.368, 11.917], [-10.246, 8.357, 11.867], [-3.898, 4.828, 12.087], [2.502, 6.196, 13.886], [-0.583, 7.527, 13.931], [-3.457, 8.984, 13.957], [-6.37, 10.555, 14.029], [-2.819, 6.425, 14.133], [-8.607, 9.52, 14.149], [-5.746, 8.049, 14.172], [0.234, 5.158, 14.224], [1.126, 2.753, 14.719], [-7.947, 7.062, 14.73], [-1.98, 4.139, 14.778], [-5.031, 5.604, 14.797], [-2.74, 1.87, 15.614], [-11.708, 6.22, 15.638], [-5.694, 3.295, 15.695], [-8.628, 4.781, 15.698], [-4.0, 7.67, 16.1], [1.973, 4.865, 16.082], [-7.011, 9.147, 16.09], [-1.091, 6.262, 16.111], [-0.412, 3.47, 16.6], [-3.464, 4.875, 16.642], [-9.422, 7.757, 16.618], [-6.462, 6.333, 16.657], [-10.201, 5.478, 17.499], [-1.205, 1.206, 17.486], [-4.182, 2.576, 17.519], [-7.186, 4.022, 17.538], [-8.381, 10.296, 18.088], [0.646, 5.977, 18.144], [-2.357, 7.4, 18.152], [-5.354, 8.84, 18.114], [1.426, 3.608, 18.211], [-1.57, 5.018, 18.226], [-4.58, 6.471, 18.224], [-7.581, 7.923, 18.22], [0.705, 1.447, 19.029], [-2.29, 2.873, 19.046], [-5.263, 4.298, 18.991], [-8.307, 5.754, 19.004], [-8.023, 10.849, 20.446], [1.004, 6.57, 20.498], [-1.998, 8.015, 20.5], [-4.997, 9.432, 20.456], [-7.222, 8.358, 20.585], [1.761, 4.085, 20.586], [-1.227, 5.499, 20.595], [-4.229, 6.925, 20.582], [-9.45, 7.32, 20.685], [-0.446, 2.998, 20.718], [-3.452, 4.41, 20.719], [-6.459, 5.843, 20.695], [-10.169, 5.285, 22.054], [-1.121, 0.97, 22.156], [-4.161, 2.385, 22.204], [-7.216, 3.847, 22.206], [-6.878, 8.859, 22.941], [2.106, 4.558, 22.969], [-0.881, 5.934, 22.978], [-3.878, 7.366, 22.943], [-9.102, 7.906, 23.032], [-0.078, 3.555, 23.082], [-3.092, 4.976, 23.077], [-6.115, 6.45, 23.038], [0.786, 1.223, 23.715], [-2.236, 2.634, 23.698], [-5.284, 4.098, 23.653], [-8.32, 5.59, 23.646]]}, "structure_relaxed_in_r2scan": {"lattice_angstrom": [[4.002, 5.714, 0.0], [-12.006, 5.714, 0.0], [0.304, 0.558, 41.526]], "species": ["V", "V", "V", "V", "V", "V", "V", "V", "V", "V", "V", "V", "As", "As", "As", "As", "V", "V", "V", "V", "As", "As", "As", "As", "In", "P", "P", "P", "P", "In", "In", "In", "P", "P", "P", "P", "Ga", "Ga", "Ga", "Ga", "In", "In", "In", "In", "P", "P", "P", "P", "Ga", "P", "Ga", "P", "Ga", "P", "Ga", "P", "P", "In", "P", "In", "P", "In", "P", "In", "Ga", "P", "Ga", "P", "Ga", "P", "Ga", "P", "P", "In", "P", "In", "P", "In", "P", "In", "Ga", "P", "Ga", "P", "Ga", "P", "Ga", "P", "P", "In", "P", "In", "P", "In", "P", "In", "Ga", "P", "Ga", "P", "Ga", "P", "Ga", "P", "P", "P", "P", "P", "In", "In", "In", "In", "Ga", "Ga", "Ga", "Ga", "P", "P", "P", "P", "In", "P", "P", "In", "P", "In", "P", "As", "As", "As", "As", "V", "V", "V", "V", "As", "As", "As", "As", "V", "V", "V", "V", "V", "V", "V", "V", "V", "V", "V", "V", "As", "As", "As", "As", "V", "V", "V", "V", "As", "As", "As", "As", "V", "V", "V", "V", "As", "As", "As", "As", "V", "V", "V", "V", "As", "As", "As", "As", "V", "V", "V", "V", "As", "As", "As", "As", "V", "V", "V", "V", "As", "As", "As", "As"], "cartesian_positions_angstrom": [[-5.314, 8.368, -16.973], [-8.38, 9.81, -16.95], [-2.372, 6.957, -16.967], [0.598, 5.497, -16.9], [-7.777, 7.01, -16.462], [-4.778, 5.564, -16.453], [1.273, 2.716, -16.4], [-1.796, 4.144, -16.375], [-7.19, 4.128, -16.087], [-4.153, 2.703, -16.012], [-1.063, 1.275, -15.952], [-10.042, 5.61, -15.909], [-6.806, 9.083, -15.119], [2.147, 4.781, -15.02], [-3.864, 7.632, -15.015], [-0.934, 6.212, -14.997], [-6.118, 6.675, -14.621], [-8.975, 8.06, -14.557], [-3.204, 5.255, -14.504], [-0.086, 3.876, -14.415], [-5.424, 4.15, -14.422], [-2.345, 2.671, -14.344], [0.748, 1.356, -14.249], [-8.254, 5.576, -14.158], [-6.077, 8.356, -12.214], [-7.968, 10.082, -12.136], [0.129, 4.487, -12.029], [-3.746, 4.697, -11.938], [-8.157, 4.37, -11.96], [-9.982, 8.587, -11.824], [-5.872, 3.314, -11.812], [-1.906, 3.037, -11.702], [-1.931, 7.166, -10.067], [-6.019, 6.998, -10.03], [-10.061, 6.901, -9.984], [-1.935, 1.232, -9.991], [0.007, 5.774, -10.031], [-8.017, 11.218, -10.061], [-8.023, 5.681, -9.979], [-3.933, 5.86, -9.936], [-6.02, 8.55, -8.033], [-10.039, 8.539, -8.027], [-1.976, 2.848, -8.009], [-1.953, 8.619, -7.983], [0.001, 4.434, -8.033], [-3.945, 4.453, -8.003], [-8.008, 4.383, -7.982], [-8.028, 10.077, -7.974], [-8.004, 5.714, -6.003], [-6.003, 7.021, -6.003], [-4.002, 5.714, -6.003], [-2.001, 7.021, -6.003], [4.002, 5.714, -6.003], [-10.005, 7.021, -6.003], [0.0, 5.714, -6.003], [-2.001, 1.308, -6.003], [-8.004, 4.406, -4.002], [-6.003, 8.57, -4.002], [-4.002, 4.406, -4.002], [-6.003, 2.857, -4.002], [-8.004, 10.119, -4.002], [2.001, 2.857, -4.002], [0.0, 4.406, -4.002], [-2.001, 2.857, -4.002], [-8.004, 5.714, -2.001], [-6.003, 7.021, -2.001], [-4.002, 5.714, -2.001], [-2.001, 7.021, -2.001], [4.002, 5.714, -2.001], [-10.005, 7.021, -2.001], [0.0, 5.714, -2.001], [-2.001, 1.308, -2.001], [-8.004, 4.406, 0.0], [-6.003, 8.57, 0.0], [-4.002, 4.406, 0.0], [-6.003, 2.857, 0.0], [-8.004, 10.119, 0.0], [2.001, 2.857, 0.0], [0.0, 4.406, 0.0], [-2.001, 2.857, 0.0], [-8.004, 5.714, 2.001], [-6.003, 7.021, 2.001], [-4.002, 5.714, 2.001], [-2.001, 7.021, 2.001], [4.002, 5.714, 2.001], [-10.005, 7.021, 2.001], [0.0, 5.714, 2.001], [-2.001, 1.308, 2.001], [-8.004, 4.406, 4.002], [-6.003, 8.57, 4.002], [-4.002, 4.406, 4.002], [-6.003, 2.857, 4.002], [-8.004, 10.119, 4.002], [2.001, 2.857, 4.002], [0.0, 4.406, 4.002], [-2.001, 2.857, 4.002], [-8.004, 5.714, 6.003], [-6.003, 7.021, 6.003], [-4.002, 5.714, 6.003], [-2.001, 7.021, 6.003], [4.002, 5.714, 6.003], [-10.005, 7.021, 6.003], [0.0, 5.714, 6.003], [-2.001, 1.308, 6.003], [-7.969, 4.395, 7.926], [-8.076, 10.037, 7.934], [-0.001, 4.396, 8.029], [-3.968, 4.502, 8.048], [-5.997, 8.617, 7.969], [-1.938, 8.597, 7.978], [-2.013, 2.845, 8.042], [-10.05, 8.434, 8.116], [-7.854, 5.484, 10.034], [-8.046, 11.196, 9.976], [-0.07, 5.766, 9.998], [-3.886, 5.933, 10.014], [-6.028, 7.123, 10.021], [-1.99, 1.208, 10.052], [-9.984, 6.67, 10.07], [-1.941, 7.292, 10.14], [-6.334, 3.826, 11.559], [-8.004, 9.565, 11.745], [-6.209, 8.344, 11.824], [-2.193, 2.993, 11.834], [-0.051, 4.362, 11.899], [-10.236, 8.339, 11.906], [-3.926, 4.809, 12.068], [2.522, 6.201, 13.929], [-0.564, 7.589, 13.964], [-3.432, 9.04, 13.98], [-6.364, 10.564, 14.023], [-2.781, 6.466, 14.129], [-8.607, 9.498, 14.146], [-5.714, 8.086, 14.153], [0.251, 5.184, 14.201], [1.152, 2.774, 14.721], [-7.936, 7.096, 14.688], [-1.95, 4.182, 14.77], [-5.029, 5.68, 14.761], [-2.701, 1.963, 15.619], [-11.67, 6.256, 15.641], [-5.652, 3.398, 15.708], [-8.613, 4.861, 15.713], [-3.951, 7.677, 16.082], [2.004, 4.853, 16.086], [-6.986, 9.145, 16.093], [-1.061, 6.274, 16.101], [-0.392, 3.484, 16.6], [-3.456, 4.889, 16.625], [-9.39, 7.77, 16.619], [-6.46, 6.359, 16.654], [-10.189, 5.459, 17.478], [-1.193, 1.18, 17.445], [-4.184, 2.566, 17.493], [-7.179, 4.008, 17.51], [-8.35, 10.311, 18.169], [0.662, 5.999, 18.182], [-2.348, 7.413, 18.183], [-5.338, 8.853, 18.172], [1.444, 3.639, 18.21], [-1.559, 5.05, 18.217], [-4.577, 6.498, 18.21], [-7.573, 7.955, 18.222], [0.724, 1.454, 18.916], [-2.267, 2.876, 18.926], [-5.246, 4.305, 18.926], [-8.263, 5.755, 18.911], [-8.011, 10.905, 20.519], [1.01, 6.606, 20.535], [-1.994, 8.03, 20.527], [-5.006, 9.476, 20.512], [-7.24, 8.347, 20.599], [1.76, 4.067, 20.6], [-1.23, 5.482, 20.608], [-4.232, 6.917, 20.582], [-9.485, 7.237, 20.656], [-0.471, 2.934, 20.685], [-3.467, 4.366, 20.679], [-6.479, 5.798, 20.65], [-10.225, 5.262, 22.251], [-1.184, 0.954, 22.289], [-4.208, 2.367, 22.287], [-7.231, 3.811, 22.259], [-6.909, 8.791, 22.97], [2.074, 4.501, 22.996], [-0.91, 5.895, 23.003], [-3.911, 7.328, 22.96], [-9.137, 7.85, 22.988], [-0.13, 3.531, 23.049], [-3.128, 4.96, 23.031], [-6.152, 6.421, 22.966], [0.743, 1.24, 23.754], [-2.281, 2.648, 23.752], [-5.301, 4.11, 23.675], [-8.31, 5.561, 23.685]]}}], "notes_on_the_results": {"notes": ["the search could add or remove atoms at the chemical potentials given, as if from a reservoir, and the interface energy includes what that gained; had the two crystals been their only source, with pure elements left over or the alloy's proportions shifted, the same cells would give 1.09 J/m², or less if those elements reacted in turn"]}, "run_times": ["structure search with the learned potential PET-MAD, 4 runs (100 to 245 atoms): 459 to 2,396 s each on 16 vCPUs (AMD EPYC, Intel Xeon).", "r²SCAN relaxation in our DFT code (245 atoms): 659 s on 60 vCPUs (Intel Xeon).", "r²SCAN single point in our DFT code (245 atoms): 789 s on 60 vCPUs (AMD EPYC).", "r²SCAN relaxation in our DFT code, 2 runs (184 to 195 atoms): 338 to 348 s each on 16 vCPUs (AMD EPYC).", "r²SCAN single point in our DFT code, 2 runs (184 to 195 atoms): 124 to 216 s each on 60 vCPUs (AMD EPYC, Intel Xeon)."]}